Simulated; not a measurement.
{"formula": "YRuSb", "space_group": "Pnma", "property": "Mössbauer parameters", "of": {"nucleus": "99Ru"}, "method": {"name": "r²SCAN", "program": "dft", "known_error": "In our tests its isomer shifts missed 11 measured ones by 0.06 mm/s on average, of a range of 1.9."}, "notes": ["The parameters are for atoms at rest. Velocities are for the γ ray of 89.4 keV. The coupling is eQVzz, for the excited level's tabulated quadrupole moment Q of +231 mb (Stone, IAEA, INDC(NDS)-0833, 2021).", "The isomer shift is against Ru metal, from the density at the nucleus by a straight line that is fitted to the measured shifts of 11 sites. Four of those are complex ions, which we calculated in salts of our own choice. We haven't compared this nucleus's calculated couplings with measured ones.", "Spin–orbit coupling is left out, which can move the gradients at and beside Sb. In our tests it moved some heavy elements' by next to nothing, and Bi's in Bi₂Se₃ by over half.", "Where the asymmetry is near 1, the signs and Vzz's axis say little."], "structure": {"cell": {"a": 7.212, "b": 4.569, "c": 7.689}, "sites": [["Y", "4c", 0.0083, 0.25, 0.2021], ["Ru", "4c", 0.3487, 0.25, 0.9403], ["Sb", "4c", 0.214, 0.25, 0.6089]], "relaxed_in": "r²SCAN", "starting_structure": "a calculated one from the Alexandria database"}, "values": {"sites": {"Ru": {"isomer_shift_mm_per_s": -0.58, "quadrupole_coupling_mm_per_s": 0.57, "Vzz_1e21_V_per_m2": 7.37, "asymmetry": 0.84, "Vzz_axis": "along a (towards a neighbouring Sb)"}}}, "ground_state": {"method": "r²SCAN", "program": "dft", "energy_above_hull_meV_per_atom": 117, "magnetic_order": "none"}, "notes_on_the_results": {"notes": ["By Löwdin's projections, Ru's d orbitals hold 7.62 electrons, and dxy + dx²−y² − (dxz + dyz)/2 − dz² is +0.16, with z along the axis of Vzz. These counts move charge from anions to cations, so they compare only between sites with like neighbours, and to about 0.03 electron. A positive imbalance makes Vzz more positive, but uneven p orbitals, which aren't counted, often outweigh it."]}, "run_times": {"this_property": ["r²SCAN single point with electric field gradients, 2 runs (12 atoms): 9 s (350 k-points) and 16 s (720 k-points) on 16 vCPUs (AMD EPYC).", "r²SCAN single point (12 atoms, 350 k-points): 16 s on 16 vCPUs (AMD EPYC).", "Together these used 11 vCPU-minutes."]}}